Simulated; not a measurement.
{"formula": "Cs4TlAg3F12", "space_group": "Im-3m", "property": "magnetic ground state among collinear orders", "method": {"name": "r²SCAN", "program": "dft", "known_error": "On oxides and halides that come out as metals without a U in our tests, it told rightly whether a magnet has a net moment or is an antiferromagnet in 25 of 44, and gave moments to 32 of 38 that have no magnetic order. Its competing phases and elements may have used any of our builds. Put on one zero, their energies agreed within 0.13 meV per atom in nine of ten, but about one magnetic run in fifty ended in another state."}, "notes": ["The values leave out spin–orbit coupling."], "caution": "Some of these results are doubtful; see the notes after them.", "structure": {"cell": {"a": 8.992}, "sites": [["Cs", "8c", 0.25, 0.25, 0.25], ["Tl", "2a", 0, 0, 0], ["Ag", "6b", 0, 0.5, 0.5], ["F", "12d", 0.25, 0, 0.5], ["F", "12e", 0.2404, 0, 0]], "relaxed_in": "r²SCAN", "starting_structure": "a calculated one from the Alexandria database"}, "values": {"magnetic_order": "none", "kind_of_order_is_decided_in_this_method": true, "net_moment_μB_per_formula_unit": 0.0}, "ground_state": {"method": "r²SCAN", "program": "dft", "energy_above_hull_meV_per_atom": 5}, "notes_on_the_results": {"notes": ["No lower state came from starting with parallel or opposed spins. The first, coarse run had moments, which died in the relaxation.", "The ground state's Fermi level lies about 0.7 eV below a gap of about 1.5 eV, with 2 holes between them for every 20 atoms.", "By the formula's charges, there are holes on its Ag or its anions, which r²SCAN may spread too far. So the real crystal may have moments or a gap, as most other salts with such holes do in our calculations."]}}